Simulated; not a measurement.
{"material": "amorphous SiO₂/largely crystalline HfO₂ with an oxide layer of 75% Mo and 25% La", "family": "dipole layers between amorphous silica and largely crystalline hafnia", "design": {"dopant": "Mo", "codopant": "La", "share": 25}, "added_cations_1e14_per_cm2": {"La": 1.81, "Mo": 5.44}, "method": "Learned potentials made this structure. NEP89 quenched the two films, and PET-MAD relaxed them, and then, with every mass set to 25 u, melted the middle of the stack at 5000 K, held it at 3200 K for 4.5 ps, cooled it to 1400 K in 9 ps and then to 100 K, and relaxed it. r²SCAN at 500 eV (PAW, Γ point, dipole correction) then relaxed it for up to 12 steps, towards 0.12 eV/Å. Atoms tagged 0 stayed where the potentials put them, and those tagged 2 moved as one body. The undoped stacks' and crystalline oxides' values were calculated beforehand in the DFT code, with the same PAW files. A threshold shift is the vacuum step of a blank, which is the same stack with a layer of HfO₂, less this stack's.", "check_against_measurements": "This method missed its check: for six elements, differences between mean shifts were 0.32 V off, where 0.25 was allowed and predicting no change gives 0.44. That supports a large change's direction, and not its size. The other quantities are unchecked. No measured shift was compared for Mo.", "limits": "There is no silicon channel, gate metal or fixed charge, and the layer was put at the interface by hand. The potentials have no explicit long-range electrostatics. PET-MAD's energies favour large dipoles more than r²SCAN's do, so it probably exaggerates differences between layers. The slab's free faces can set its gap. The melt's height is fixed by an assumed volume for each oxide, which the added thickness mostly repeats.", "note": "This is one small glass. Its step scatters from glass to glass by 0.6 to 1.2 V, depending on the layer, so only the mean of many is a prediction. A state's shares are as the DFT code divides it among the atoms, and another division would give other shares.", "zero_of_the_shifts": "The blank only adds HfO₂ to HfO₂, which should shift nothing, yet its vacuum step lies 0.26 ± 0.05 V from that of the stack with no layer, for an unknown cause. So the zero of these shifts is unsure by about that much, and those from the blank were mostly more negative than the measured ones.", "threshold_shift_of_all_cells_V": {"mean": -0.326, "standard_error": 0.084, "cells": 125, "mean_from_the_stack_with_no_layer": -0.053}, "r2SCAN": {"vacuum_step_hafnia_less_silica_eV": -0.668, "slab_gap_eV": 1.587, "highest_filled_state_shares": {"Si": 0.0, "O": 0.95, "Hf": 0.05, "Mo": 0.0, "La": 0.0}, "lowest_empty_state_shares": {"Si": 0.03, "O": 0.37, "Hf": 0.0, "Mo": 0.6, "La": 0.0}, "threshold_shift_V": -1.173, "largest_force_left_eV_per_angstrom": 0.079, "dopants": {"La": {"effective_coordination_number": 5.64, "oxygen_bond_angstrom": 2.422, "share_of_its_oxygens_on_Si": 0.36, "share_of_its_oxygens_on_Hf": 0.29}, "Mo": {"effective_coordination_number": 3.93, "oxygen_bond_angstrom": 1.785, "share_of_its_oxygens_on_Si": 0.21, "share_of_its_oxygens_on_Hf": 0.38}}, "Si_O_Si_bridges": 42, "oxygens_on_one_Si": 12, "O_O_bonds": 0}, "structure_from_the_learned_potentials": {"cell_angstrom": [10.5, 10.5, 31.0], "elements": "Si O O O O Si Si O O O Si O Si O O Si Si O Si Si O O O O O O O Si O O Si O O O O O O O Si O Si Si O O Si O Si O O O O Si O O O O Si O O O Si O O Si O O Si O O Si Si Si O O O O Hf O O Hf Hf O O O O O Hf O O O O O Hf O O O Hf O O O O O O Hf O O Hf Hf Hf O O O O O Hf O O Hf Hf Hf O O Hf O O Hf O O O O Hf Hf O O Hf O Hf O Hf Hf O Hf Hf O O O Mo O La Mo O O O O O La O O O O Mo O O O O O Mo Mo O O O Mo O", "tags": "11111010010010001101010101001101001111001001101010010010000111100101101111211121121112111212112221221111212212122111111222222121212211222212222211111111111111111111111111111", "positions_angstrom": [[3.749, 3.966, 20.764], [8.377, 10.114, 12.444], [3.138, 9.167, 11.442], [0.409, 9.283, 12.054], [9.15, 5.689, 10.979], [1.683, 9.349, 6.13], [9.171, 6.867, 9.824], [3.358, 4.165, 8.725], [4.925, 0.256, 5.887], [8.818, 8.266, 10.563], [9.61, 0.079, 6.314], [5.833, 0.377, 8.354], [3.119, 2.1, 11.68], [0.012, 7.313, 9.006], [5.95, 8.423, 5.558], [5.747, 9.278, 8.624], [7.894, 2.38, 10.161], [4.523, 2.31, 12.502], [7.364, 8.308, 6.402], [0.239, 4.036, 14.528], [2.105, 6.207, 7.973], [2.295, 3.418, 11.987], [8.967, 1.576, 6.136], [6.962, 1.804, 13.114], [4.511, 8.769, 7.679], [5.468, 8.876, 10.128], [7.072, 8.589, 7.985], [4.584, 9.181, 6.084], [7.158, 1.051, 10.679], [2.189, 0.874, 12.174], [1.116, 0.447, 8.435], [0.365, 4.75, 13.017], [8.209, 4.13, 6.826], [3.106, 8.949, 5.406], [8.986, 7.626, 13.03], [2.919, 1.125, 17.069], [7.031, 3.763, 10.526], [5.645, 10.082, 12.35], [8.014, 2.541, 7.058], [8.266, 6.064, 8.726], [9.307, 8.82, 12.047], [0.682, 6.831, 7.601], [0.907, 7.991, 6.523], [10.079, 7.776, 15.33], [4.75, 8.966, 11.569], [1.533, 2.036, 8.42], [7.025, 0.443, 12.183], [8.243, 2.182, 8.63], [1.451, 5.22, 10.386], [2.145, 10.183, 7.442], [6.48, 2.259, 6.65], [1.723, 10.004, 11.422], [10.131, 0.107, 7.871], [10.202, 5.732, 6.945], [2.462, 3.394, 19.987], [7.892, 6.78, 6.233], [8.597, 5.654, 7.177], [3.987, 2.076, 7.46], [8.492, 9.428, 5.994], [9.172, 2.95, 11.065], [1.621, 4.867, 11.991], [3.841, 6.232, 10.185], [2.703, 5.964, 12.54], [5.31, 1.259, 7.091], [0.48, 10.253, 5.436], [3.509, 1.952, 10.109], [3.064, 2.584, 8.658], [1.293, 10.353, 9.909], [4.912, 7.502, 12.269], [2.675, 5.5, 9.293], [4.137, 6.159, 11.797], [8.362, 4.359, 11.402], [0.191, 1.888, 17.084], [1.471, 7.008, 17.083], [1.92, 9.337, 23.78], [4.413, 8.218, 16.455], [7.365, 9.583, 20.156], [3.557, 5.22, 21.85], [8.919, 9.337, 23.778], [3.404, 9.488, 20.452], [1.932, 6.671, 21.408], [3.67, 9.011, 25.592], [6.445, 6.465, 16.697], [9.018, 6.585, 17.292], [0.125, 2.779, 21.422], [1.916, 1.364, 23.578], [6.347, 1.697, 17.594], [0.118, 5.887, 21.851], [3.525, 0.272, 21.992], [5.419, 4.085, 23.778], [5.164, 6.79, 19.048], [8.92, 4.089, 23.782], [5.438, 6.476, 21.183], [5.094, 4.51, 20.011], [3.669, 1.318, 25.532], [0.168, 6.57, 25.543], [3.671, 10.45, 24.062], [3.854, 7.746, 21.418], [7.17, 6.569, 25.538], [1.92, 4.089, 23.777], [6.889, 7.816, 21.063], [7.295, 0.098, 21.959], [5.342, 9.992, 20.352], [5.69, 1.393, 21.424], [0.172, 3.759, 25.591], [7.188, 8.866, 18.219], [5.419, 7.864, 25.168], [0.168, 10.452, 24.063], [5.562, 4.962, 18.012], [7.168, 3.759, 25.593], [2.339, 6.112, 19.567], [0.168, 9.012, 25.591], [8.917, 1.365, 23.581], [8.682, 5.519, 19.778], [3.254, 7.071, 18.131], [4.043, 2.648, 21.641], [7.471, 4.04, 17.72], [8.961, 1.738, 21.552], [8.724, 6.663, 21.467], [8.919, 7.865, 25.169], [8.92, 6.616, 23.584], [3.671, 6.569, 25.54], [5.419, 2.613, 25.168], [5.417, 1.364, 23.582], [0.169, 1.319, 25.535], [1.859, 1.792, 21.461], [7.168, 9.01, 25.593], [1.485, 8.498, 20.83], [5.417, 6.612, 23.585], [7.67, 4.484, 12.879], [8.919, 2.614, 25.167], [1.918, 7.866, 25.172], [7.206, 2.649, 21.62], [7.111, 5.502, 21.973], [0.17, 5.204, 24.069], [5.42, 9.335, 23.776], [3.67, 5.202, 24.067], [7.17, 1.318, 25.539], [0.146, 9.811, 20.05], [7.17, 5.201, 24.066], [1.918, 6.616, 23.587], [1.92, 2.614, 25.164], [7.171, 10.452, 24.065], [3.669, 3.76, 25.592], [5.723, 3.722, 14.662], [3.18, 9.058, 18.485], [3.64, 10.233, 16.332], [0.07, 4.323, 18.101], [8.197, 6.41, 14.637], [6.228, 8.27, 16.824], [9.202, 8.441, 20.574], [7.076, 8.687, 15.403], [7.939, 1.582, 16.32], [10.018, 10.292, 15.482], [2.021, 9.305, 15.786], [2.283, 3.474, 17.415], [1.869, 0.505, 19.939], [3.83, 5.366, 17.172], [1.618, 3.922, 15.308], [8.979, 0.49, 19.902], [0.599, 8.45, 16.521], [10.148, 2.451, 14.319], [0.169, 0.251, 21.938], [4.024, 0.211, 14.768], [4.945, 3.052, 17.597], [5.074, 4.899, 12.25], [9.008, 5.064, 18.087], [9.668, 1.441, 15.785], [9.54, 4.738, 15.338], [6.562, 1.344, 19.44], [10.482, 9.234, 18.028], [5.941, 3.414, 13.034], [5.447, 10.457, 17.049]]}, "structure_after_r2SCAN": {"cell_angstrom": [10.5, 10.5, 31.0], "elements": "Si O O O O Si Si O O O Si O Si O O Si Si O Si Si O O O O O O O Si O O Si O O O O O O O Si O Si Si O O Si O Si O O O O Si O O O O Si O O O Si O O Si O O Si O O Si Si Si O O O O Hf O O Hf Hf O O O O O Hf O O O O O Hf O O O Hf O O O O O O Hf O O Hf Hf Hf O O O O O Hf O O Hf Hf Hf O O Hf O O Hf O O O O Hf Hf O O Hf O Hf O Hf Hf O Hf Hf O O O Mo O La Mo O O O O O La O O O O Mo O O O O O Mo Mo O O O Mo O", "tags": "11111010010010001101010101001101001111001001101010010010000111100101101111211121121112111212112221221111212212122111111222222121212211222212222211111111111111111111111111111", "positions_angstrom": [[4.083, 4.151, 20.721], [8.432, 10.068, 12.498], [3.184, 9.186, 11.425], [0.462, 9.286, 12.041], [9.18, 5.654, 10.962], [1.683, 9.349, 6.13], [9.178, 6.853, 9.833], [3.358, 4.165, 8.725], [4.925, 0.256, 5.887], [8.834, 8.249, 10.583], [9.61, 0.079, 6.314], [5.833, 0.377, 8.354], [3.175, 2.106, 11.663], [0.012, 7.313, 9.006], [5.95, 8.423, 5.558], [5.747, 9.278, 8.624], [7.967, 2.336, 10.181], [4.592, 2.323, 12.45], [7.364, 8.308, 6.402], [0.498, 4.01, 14.541], [2.105, 6.207, 7.973], [2.354, 3.432, 11.944], [8.967, 1.576, 6.136], [7.019, 1.786, 13.092], [4.511, 8.769, 7.679], [5.497, 8.867, 10.123], [7.072, 8.589, 7.985], [4.584, 9.181, 6.084], [7.289, 0.972, 10.674], [2.238, 0.888, 12.166], [1.116, 0.447, 8.435], [0.459, 4.775, 13.045], [8.209, 4.13, 6.826], [3.106, 8.949, 5.406], [9.118, 7.578, 13.014], [3.379, 1.273, 17.104], [7.079, 3.685, 10.614], [5.708, 10.071, 12.336], [8.014, 2.541, 7.058], [8.266, 6.064, 8.726], [9.373, 8.8, 12.056], [0.682, 6.831, 7.601], [0.907, 7.991, 6.523], [10.532, 7.775, 15.189], [4.791, 8.967, 11.568], [1.533, 2.036, 8.42], [7.098, 0.41, 12.193], [8.243, 2.182, 8.63], [1.464, 5.244, 10.395], [2.145, 10.183, 7.442], [6.48, 2.259, 6.65], [1.769, 10.02, 11.415], [10.131, 0.107, 7.871], [10.202, 5.732, 6.945], [2.816, 3.574, 19.915], [7.892, 6.78, 6.233], [8.597, 5.654, 7.177], [3.987, 2.076, 7.46], [8.492, 9.428, 5.994], [9.263, 2.929, 11.042], [1.692, 4.885, 11.991], [3.866, 6.223, 10.165], [2.783, 5.963, 12.533], [5.31, 1.259, 7.091], [0.48, 10.253, 5.436], [3.535, 1.936, 10.087], [3.064, 2.584, 8.658], [1.312, 10.36, 9.906], [4.954, 7.502, 12.25], [2.675, 5.5, 9.293], [4.204, 6.152, 11.772], [8.438, 4.316, 11.437], [0.627, 1.867, 17.015], [1.902, 7.109, 16.981], [2.246, 9.544, 23.726], [4.792, 8.359, 16.4], [7.701, 9.783, 20.107], [3.871, 5.402, 21.799], [9.244, 9.544, 23.724], [3.732, 9.679, 20.408], [2.258, 6.867, 21.354], [3.996, 9.218, 25.538], [6.821, 6.595, 16.673], [9.477, 6.631, 17.218], [0.463, 2.972, 21.371], [2.241, 1.572, 23.524], [6.722, 1.846, 17.551], [0.446, 6.088, 21.8], [3.818, 0.464, 21.939], [5.745, 4.293, 23.724], [5.536, 6.96, 19.001], [9.246, 4.296, 23.727], [5.779, 6.674, 21.157], [5.43, 4.692, 19.98], [3.994, 1.526, 25.478], [0.494, 6.778, 25.489], [3.996, 10.657, 24.008], [4.183, 7.932, 21.362], [7.495, 6.776, 25.484], [2.246, 4.296, 23.722], [7.22, 8.006, 21.005], [7.644, 0.301, 21.905], [5.67, 10.177, 20.344], [6.032, 1.589, 21.376], [0.497, 3.966, 25.537], [7.582, 9.001, 18.178], [5.744, 8.072, 25.114], [0.494, 10.659, 24.008], [5.932, 5.112, 17.993], [7.493, 3.967, 25.539], [2.674, 6.314, 19.509], [0.494, 9.22, 25.537], [9.242, 1.573, 23.527], [9.047, 5.688, 19.713], [3.646, 7.238, 18.102], [4.376, 2.832, 21.597], [7.839, 4.13, 17.716], [9.31, 1.918, 21.49], [9.059, 6.854, 21.411], [9.244, 8.073, 25.115], [9.246, 6.824, 23.53], [3.996, 6.776, 25.486], [5.744, 2.821, 25.114], [5.742, 1.572, 23.528], [0.494, 1.526, 25.48], [2.185, 1.961, 21.403], [7.493, 9.218, 25.538], [1.819, 8.688, 20.784], [5.742, 6.82, 23.53], [7.78, 4.447, 12.925], [9.245, 2.821, 25.113], [2.244, 8.073, 25.118], [7.545, 2.836, 21.51], [7.448, 5.696, 21.916], [0.495, 5.411, 24.015], [5.746, 9.543, 23.722], [3.996, 5.41, 24.013], [7.495, 1.525, 25.485], [0.481, 9.976, 19.962], [7.495, 5.408, 24.012], [2.243, 6.824, 23.533], [2.245, 2.821, 25.11], [7.496, 10.659, 24.011], [3.994, 3.967, 25.538], [5.758, 3.708, 14.618], [3.555, 9.224, 18.434], [4.016, 10.356, 16.338], [0.418, 4.319, 18.127], [8.577, 6.402, 14.744], [6.614, 8.425, 16.787], [9.534, 8.635, 20.541], [7.48, 8.806, 15.37], [8.337, 1.661, 16.318], [10.301, 10.261, 15.457], [2.357, 9.473, 15.804], [2.673, 3.61, 17.358], [2.194, 0.68, 19.866], [4.207, 5.503, 17.158], [1.924, 3.988, 15.234], [9.339, 0.674, 19.829], [0.958, 8.505, 16.444], [10.507, 2.415, 14.274], [0.503, 0.438, 21.87], [4.348, 0.349, 14.766], [5.325, 3.201, 17.585], [5.171, 4.907, 12.2], [9.393, 5.126, 18.061], [10.044, 1.43, 15.764], [9.798, 4.609, 15.433], [6.934, 1.438, 19.375], [10.836, 9.256, 17.97], [6.018, 3.414, 12.995], [5.853, 10.575, 16.996]]}, "run_times": ["melt and quench of 2 cells with the learned potential PET-MAD, 64 runs (173 atoms): 2,351 to 5,609 s each on 4 vCPUs (AMD EPYC, Intel Xeon).", "r²SCAN relaxation, 127 runs (173 atoms): 161 to 933 s each on 16 vCPUs (AMD EPYC, Intel Xeon).", "HSE06 single point, 4 runs (173 atoms): 524 to 1,061 s each on 16 vCPUs (AMD EPYC, Intel Xeon)."]}